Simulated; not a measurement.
{"formula": "In2Sn3S7", "space_group": "P2_1/m", "property": "Mössbauer parameters", "of": {"nucleus": "119Sn"}, "method": {"name": "r²SCAN", "program": "dft", "known_error": "In our tests its isomer shifts missed 27 measured ones by 0.12 mm/s on average, and its splittings were typically a quarter off, and too large for tin(II)."}, "notes": ["The parameters are for atoms at rest. Velocities are for the γ ray of 23.87 keV. The splitting has the sign of eQVzz, for the excited level's tabulated quadrupole moment Q of −132 mb (Stone, IAEA, INDC(NDS)-0833, 2021). A site's number counts its element's sites in the structure's order.", "The isomer shift is against CaSnO₃ or SnO₂, from the density at the nucleus by a straight line that is fitted to the measured shifts of 27 sites. How well it ranks similar crystals hasn't been tested.", "Spin–orbit coupling is left out, which can move the gradients at and beside In and Sn. In our tests it moved some heavy elements' by next to nothing, and Bi's in Bi₂Se₃ by over half."], "values": {"sites": {"Sn1": {"isomer_shift_mm_per_s": 3.73, "quadrupole_splitting_mm_per_s": 0.52, "Vzz_1e21_V_per_m2": -6.27, "asymmetry": 0.05, "Vzz_axis": "at 26° to its shortest bond (to S)"}, "Sn2": {"isomer_shift_mm_per_s": 3.77, "quadrupole_splitting_mm_per_s": 0.52, "Vzz_1e21_V_per_m2": -5.85, "asymmetry": 0.66, "Vzz_axis": "at 49° to its shortest bond (to S)"}, "Sn3": {"isomer_shift_mm_per_s": 1.2, "quadrupole_splitting_mm_per_s": 0.19, "Vzz_1e21_V_per_m2": -2.26, "asymmetry": 0.21, "Vzz_axis": "along b"}}, "mean_isomer_shift_mm_per_s": 2.9}, "structure": {"cell": {"a": 11.529, "b": 3.791, "c": 13.237, "beta": 105.67}, "sites": [["In", "2e", 0.0193, 0.25, 0.1247], ["In", "2e", 0.9717, 0.25, 0.6095], ["Sn", "2e", 0.302, 0.25, -0.0152], ["Sn", "2e", 0.3414, 0.25, 0.7202], ["Sn", "2e", 0.3894, 0.25, 0.389], ["S", "2e", 0.1053, 0.25, 0.8191], ["S", "2e", 0.1555, 0.25, 0.3275], ["S", "2e", 0.5892, 0.25, 0.734], ["S", "2e", 0.6037, 0.25, 0.1266], ["S", "2e", 0.6195, 0.25, 0.475], ["S", "2e", 0.8603, 0.25, 0.9394], ["S", "2e", 0.8833, 0.25, 0.4104]], "relaxed_in": "r²SCAN", "starting_structure": "a calculated one from the Materials Project"}, "ground_state": {"method": "r²SCAN", "program": "dft", "energy_above_hull_meV_per_atom": 41, "magnetic_order": "none"}, "notes_on_the_results": {"notes": ["By Löwdin's projections, Sn1's valence shell holds 1.86 s and 1.58 p electrons, of which the p orbital along the axis of Vzz holds 0.57 electrons, and the two across it 0.50 each on average; Sn2's valence shell holds 1.88 s and 1.59 p electrons, of which the p orbital along the axis of Vzz holds 0.58 electrons, and the two across it 0.51 each on average; Sn3's valence shell holds 1.20 s and 1.96 p electrons, of which the p orbital along the axis of Vzz holds 0.66 electrons, and the two across it 0.65 each on average. These counts move charge from anions to cations, so they compare only between sites with like neighbours, and to about 0.03 electron. In our tests an imbalance of under 0.2 electron followed the gradient poorly. In a few test crystals an s electron was worth about +3.6 mm/s of shift, and a p electron −0.4.", "The remaining notes are on the crystal's structure and ground state.", "At its size, the gap in r²SCAN is typically 20 to 40% too narrow, by our tests, and can be under half the real one."]}, "run_times": {"this_property": ["r²SCAN single point with electric field gradients (24 atoms, 72 k-points): 13 s on 16 vCPUs (AMD EPYC).", "r²SCAN single point (24 atoms, 72 k-points): 14 s on 16 vCPUs (AMD EPYC).", "Together these used 7.2 vCPU-minutes."]}}